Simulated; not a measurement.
{"film": "amorphous In–Ga–Zn oxide (In:Ga:Zn = 1:1:2)", "defect": "one or two trapped holes", "series": "Trapped holes in amorphous In–Ga–Zn oxide (In:Ga:Zn = 1:1:2), from site to site", "method": "Plane-wave PAW DFT in our DFT code, at the one k-point (¼, ¼, ¼) and at the film's own fixed lattice. r²SCAN found the structures, with the middle of a smooth cutoff at 330 eV in the searches and then at 540 eV. HSE06, DD-PBE0 and HISS are single points at those structures, at 510 eV. DD-PBE0 has 1/ε∞ = 0.28 of exact exchange, by the film's calculated ε∞, and HISS is a double range-separated hybrid. An even number of electrons was relaxed without spin, and then tested for a lower magnetic state in r²SCAN, but not in the hybrids. \"HSE06, relaxed\" is no single point, but has each structure converged again in HSE06. At each charge DFT relaxed starting structures about the site. Where a first round of those gave a form of the wanted sort, with an even number of electrons, a learned potential proposed more. The lowest form of that sort was taken, which needn't be the lowest in the cell. Where hops were searched, it then settled, step by step, into any lower minimum that it reaches with its charge kept, either over less than 0.2 eV or, if that minimum is no hop away, by a way no higher than its lowest hop. The film wasn't annealed about it. No atom comes or goes, and charge 0 is the perfect film. At +2 two O are bonded, as a peroxide. The first starts lay within about 3.5 Å of the chosen O, and were followed wherever they relaxed to. At +1 one hole is trapped, within 4.2 Å of the chosen O, and may lie on other atoms. A single hole counts as trapped if two atoms have at least 0.45 of its spin in r²SCAN, by Hirshfeld's moments. r²SCAN tends to spread a hole, and to distort the film too little about it. It may find none where a hybrid would, and the hybrids' single points may bind one too weakly. That, or a missed form, would make the correlation energy U too low. So a hole was also relaxed in HSE06 directly, with the metals pushed back from one O near the defect, and the spin set there. It began from r²SCAN's lowest minimum, or from the form with no hole, and r²SCAN's starts may include its result. In \"HSE06, relaxed\", levels and comparisons between sites take the lower of the two forms, unless that hole went over 4.2 Å away. Where it's over 0.1 eV the lower, those comparisons leave out the other methods' values that involve this charge, as a film's means always do. They leave out those values in every method where HSE06's hole didn't stay at the defect, and r²SCAN's lies over 0.2 eV above one that spread or went elsewhere. A formation energy has the Fermi level at the same method's conduction edge and has Kumagai and Oba's correction for a charge's images. A level (q/q′) is the Fermi level at which those charges' lowest forms tie. Unless they say otherwise, levels are counted from the same method's conduction edge in the perfect cell, with its atoms at rest, so a positive one is in the band. The valence edge is that cell's highest filled level, and a level under it means that the holes would rather be in the band. Two charges' forms may lie at different places, and what is calculated from both then includes the energy of that move. The edges are from a 2×2×2 mesh through Γ. Electrons that spread over more than a quarter of the atoms are the band's, and give no value. Atoms' charges and spins, lengths and harmonic wavenumbers are r²SCAN's, the last with all but the defect's own atoms held. A free energy adds the ideal gases, those atoms' modes and an O₂'s spin states, less the chosen O's three modes for each O of the film that those atoms include or replace, and no other change in the film's vibrations or edges. To see whether the glass itself had relaxed, each of r²SCAN's forms was undone and relaxed, which can miss a gain. A form one hop away wasn't, and may include one. It's the end of a hop that was recorded, and others may end lower. In, Ga and Zn count as bonded to O, F or N within 2.65, 2.35 and 2.5 Å, and to Cl within 0.35 more. Two anions are bonded within 2.1 Å, or 2.3 with Cl. A metal's count of O leaves out an added O₂. Its bond to O is broken or made if it passes that length by 0.15 Å on both sides. Coordinates are in Å from the middle of the defect's anions, or from the O that has most of a lone hole, as are a form's distances to the chosen site and to other forms. The film's change leaves out any atom that is added or taken out, with its bonds.", "film's_making": "The film is modelled by 8 cubic, periodic and stoichiometric cells of 162 atoms, with no surface and no hydrogen of their own. A learned potential cooled each from a melt, at 30 K/ps from 1,900 to 700 K, at no pressure. Most compositions were cooled more slowly, but those like this one then tend to crystallise. r²SCAN relaxed the cells to zero pressure, though a cube keeps a shear stress of about 1 GPa, and aged them: it put a vacancy (neutral, and +2) or a proton at each O, or a hydride beside each metal atom, relaxed, undid that and relaxed again, and kept any form that was over 0.04 eV lower with no O–O or metal–metal bond. A wider search can still find lower ones. A sputtered or ALD film isn't made so, and its structure may differ.", "known_errors": "At 30 sites of ten such defects in three compositions, r²SCAN's search was repeated with up to twice the starts and other random shakes. Of their 55 forms, 51 kept their energy within 0.05 eV. The other four differed by 0.3 to 0.5 eV (20 to 35% of r²SCAN's mean gap), two each way, so a search can miss a lower form. In cells four times as large, relaxed again in r²SCAN at the lower cutoff and with no new search, 55 formation energies moved by 0.13 eV, and 39 levels by 0.12 (root mean squares; both about 9% of that gap). Those of charged added O, of two holes and of two trapped electrons moved by up to 0.5. One lone hole spread further there. At the same structures, 16 r²SCAN levels differed in VASP by 0.04 eV, and 47 formation energies by 0.08 (root mean squares; 3 and 6% of that gap). From each method's conduction edge, 27 two-electron levels of added O, and of N, F or Cl in an O's place, lay on average 0.60 eV higher in r²SCAN than in the RPA with G₀W₀'s edge, and 0.42 higher in HSE06 (20 and 14% of G₀W₀'s gap). DD-PBE0's and HISS's differed from the RPA's by 2 and 4% of it (root mean squares).", "lab_check": "No energy or level of this defect in an amorphous film was compared with a measurement, so those and their trends with composition are unchecked. We found no sound measured energy of a peroxide of In, Ga or Zn. In crystals, the enthalpies of making Li₂O₂, SrO₂ and BaO₂ from their metals' oxides and O₂ were compared with measured ones, at 298 K and with r²SCAN's harmonic modes. HSE06's were too high by 0.29 eV for each added O (a root mean square; 49% of their size), which misses our bar of 0.2 eV, DD-PBE0's by 49%, HISS's by 41% and r²SCAN's by 27%. HSE06's changes between metals were off by 17% of the measured changes, within our bar of 50%. In crystalline β-Ga₂O₃ a spin resonance is put down to a hole that traps itself on one O, though that is disputed. r²SCAN's search found none there, which is a miss. HSE06's direct relaxation was added after that, and so doesn't count, but traps one, with its level 0.14 eV (3% of the gap) over the valence edge. HSE06's gap of amorphous InGaZnO₄ is 21% under measured ones, and DD-PBE0's and HISS's are 8 to 9% over.", "cell": {"atoms": "In18 Ga18 Zn36 O90", "side_Å": 12.73, "film's_density_g/cm³": 5.67}, "site": "cell 4, site 160, an O that was chosen for having the largest share of its cell's highest filled level in r²SCAN", "that_O_in_the_perfect_film": {"its_metals_(and_how_many_O_each_has)": "Ga at 1.82 Å (4 O), Zn at 1.90 Å (5 O), Zn at 2.03 Å (4 O), Zn at 2.22 Å (5 O)", "Bader_charge_e": -1.31, "electron's_potential_energy_over_the_mean_at_O_eV": 0.43, "atoms_within_3.5_Å_of_it_xyz": "O 0.00 0.00 0.00; Ga 0.77 0.72 -1.48; Zn -0.21 0.87 1.68; Zn -1.89 -0.76 -0.01; Zn 2.07 -0.61 0.52; O -1.50 -0.88 1.99; O 2.22 -0.42 -1.47; O 1.85 1.34 1.61; O -2.66 1.06 -0.60; O -0.42 0.72 -2.85; O -1.59 -2.11 -1.39; O 1.55 -1.27 2.27; O 1.22 2.50 -1.46; Zn -0.22 -2.42 2.03; O -1.07 2.72 1.60; O 0.63 -3.40 0.32"}, "cell's_gap_eV": {"r²SCAN": 1.33, "HSE06": 2.48, "DD-PBE0": 3.46, "HISS": 3.37, "HSE06, relaxed": 2.56}, "calculated_static_permittivity_in_the_correction": 11.5, "charges": [{"charge": "+2", "starting_structures": "48, of which 8 shared their charge with a band, or had no bond to hold it", "it_is": "a peroxide ion", "bonds": ["O–O at 1.528 Å"], "its_anions": [{"atom": "O", "its_metals_(and_how_many_O_each_has)": "Zn at 2.13 Å (5 O), Zn at 2.19 Å (5 O), In at 2.39 Å (6 O)", "Bader_charge_e": -0.7}, {"atom": "O", "its_metals_(and_how_many_O_each_has)": "Ga at 1.96 Å (5 O), In at 2.21 Å (6 O), Zn at 2.31 Å (4 O)", "Bader_charge_e": -0.76}], "from_the_chosen_site_Å": 3.73, "film's_change": {"furthest_move": "O by 0.94 Å", "move_over_0.5_Å": "2 O, 1 Ga and 1 Zn", "bonds_broken": "1 In–O, 1 Ga–O and 2 Zn–O", "bonds_made": "1 Ga–O and 1 Zn–O"}, "atoms_within_3.5_Å_xyz": "O -0.12 -0.24 -0.71; O 0.12 0.24 0.71; In 0.76 -1.87 0.80; Ga 0.57 2.14 0.48; Zn -1.88 -1.49 -1.10; Zn 0.60 0.69 -2.48; Zn -1.64 0.95 2.01; O -1.45 2.30 0.62; O -1.15 -2.58 0.42; O 0.39 2.50 -1.35; Zn -1.67 1.90 -1.39; O 2.52 1.84 0.34; O -2.96 0.19 -1.24; O 1.74 -2.61 -0.98; O 2.43 -1.31 1.80; Zn 2.76 0.67 1.88", "its_own_atoms'_wavenumbers_cm⁻¹": [783, 508, 410, 289, 191, 157], "formation_energy_eV": {"r²SCAN": 3.17, "HSE06": 3.59, "DD-PBE0": 4.47, "HISS": 4.58, "HSE06, relaxed": 3.59}, "of_which_the_images'_correction_in_r²SCAN_eV": 0.5}, {"charge": "+1", "starting_structures": "11, of which 10 spread the hole over many atoms", "atoms_with_at_least_0.1_of_the_hole's_spin": [{"atom": "O", "its_metals_(and_how_many_O_each_has)": "Zn at 1.95 Å (5 O), Zn at 2.07 Å (5 O), In at 2.20 Å (5 O)", "Bader_charge_e": -0.88, "spin": 0.67}, {"atom": "O", "its_metals_(and_how_many_O_each_has)": "Ga at 1.87 Å (5 O), Zn at 2.01 Å (4 O), In at 2.13 Å (5 O), Zn at 2.33 Å (5 O)", "Bader_charge_e": -1.23, "spin": 0.16, "from_the_first_Å": 2.6}], "from_the_chosen_site_Å": 2.99, "film's_change": {"furthest_move": "Ga by 0.81 Å", "move_over_0.5_Å": "1 Ga, 1 O and 1 Zn", "bonds_broken": "1 In–O, 1 Ga–O and 1 Zn–O", "bonds_made": "1 Ga–O and 1 Zn–O"}, "atoms_within_3.5_Å_xyz": "O 0.00 0.00 0.00; Zn 0.69 1.14 -1.43; Zn -1.80 -1.01 -0.03; In 0.83 -1.11 1.71; O 0.43 0.87 2.41; O -0.80 -1.92 -1.81; O -1.03 -2.03 1.56; O 1.86 -2.13 0.08; Zn -1.57 2.38 -0.26; O -1.33 1.68 -2.02; O 0.49 2.92 -0.21; O -2.89 0.67 -0.10; Ga 0.66 2.56 1.65; O 2.64 0.90 -1.46; O -1.36 2.71 1.74", "formation_energy_eV": {"r²SCAN": 1.53, "HSE06": 1.88, "DD-PBE0": 2.31, "HISS": 2.3, "HSE06, relaxed": 1.88}, "of_which_the_images'_correction_in_r²SCAN_eV": 0.12, "the_hole_as_it_relaxed_in_HSE06_directly,_with_that_method's_lengths_and_spins": {"atoms_with_at_least_0.1_of_the_hole's_spin": [{"atom": "O", "its_metals_(and_how_many_O_each_has)": "Ga at 1.84 Å (4 O), Zn at 1.95 Å (5 O), Zn at 2.06 Å (5 O)", "spin": 0.37}, {"atom": "O", "its_metals_(and_how_many_O_each_has)": "Ga at 1.85 Å (4 O), Zn at 1.96 Å (5 O), In at 2.21 Å (6 O), Zn at 2.35 Å (5 O)", "spin": 0.22, "from_the_first_Å": 2.54}, {"atom": "Zn", "spin": 0.1, "from_the_first_Å": 2.06}], "from_the_chosen_site_Å": 0.19, "from_the_other_charges'_forms_Å": {"+2": 3.6}, "film's_change": {"furthest_move": "Zn by 0.43 Å"}, "formation_energy_eV": {"HSE06, relaxed": 2.32}}}], "between_the_charges'_forms_in_r²SCAN_Å": {"+2 and +1": 1.2}, "levels_from_the_conduction_edge_eV": {"(+2/0)": {"r²SCAN": -1.59, "HSE06": -1.79, "DD-PBE0": -2.23, "HISS": -2.29, "HSE06, relaxed": -1.8}, "(+2/+1)": {"r²SCAN": -1.64, "HSE06": -1.7, "DD-PBE0": -2.16, "HISS": -2.28, "HSE06, relaxed": -1.71}, "(+1/0)": {"r²SCAN": -1.53, "HSE06": -1.88, "DD-PBE0": -2.31, "HISS": -2.3, "HSE06, relaxed": -1.88}}, "those_levels_over_the_valence_edge_eV": {"(+2/0)": {"r²SCAN": -0.26, "HSE06": 0.68, "DD-PBE0": 1.23, "HISS": 1.08, "HSE06, relaxed": 0.76}, "(+2/+1)": {"r²SCAN": -0.31, "HSE06": 0.77, "DD-PBE0": 1.31, "HISS": 1.09, "HSE06, relaxed": 0.85}, "(+1/0)": {"r²SCAN": -0.21, "HSE06": 0.6, "DD-PBE0": 1.16, "HISS": 1.07, "HSE06, relaxed": 0.68}}, "correlation_energy_U,_the_second_electron's_level_less_the_first's_eV": {"r²SCAN": 0.11, "HSE06": -0.18, "DD-PBE0": -0.15, "HISS": -0.02, "HSE06, relaxed": -0.17}, "notes": ["At charge +1, the film doesn't go back once the defect is undone, but in r²SCAN stays 0.18 eV over where it began.", "In r²SCAN the level (+2/0) is under the valence edge, so that charge's holes would rather be in the band.", "In r²SCAN the level (+2/+1) is under the valence edge, so that charge's holes would rather be in the band.", "In r²SCAN the level (+1/0) is under the valence edge, so that charge's holes would rather be in the band."], "note_on_the_runs": "A run of rough relaxations has up to four, with the time of all and the steps of the longest.", "run_times": ["rough r²SCAN relaxations of a search, in our DFT code, 32 runs (162 atoms): 102 to 1,151 s each on 4 vCPUs (AMD EPYC, Intel Xeon).", "relaxations with a learned potential, and not DFT (162 atoms): 5 s on one shared H100.", "r²SCAN relaxation and single point, in our DFT code, 4 runs (162 atoms): 170 to 532 s each on 8 vCPUs (AMD EPYC, Intel Xeon).", "single points in HSE06, DD-PBE0, HISS, with the search for lower states, in our DFT code, 2 runs (162 atoms): 40 to 103 s each on one H100.", "HSE06 relaxation and single point, in our DFT code, 3 runs (162 atoms): 23 to 60 s each on one H100.", "r²SCAN force constants by finite differences, in our DFT code, 2 runs (162 atoms): 301 to 356 s each on 8 vCPUs (AMD EPYC).", "r²SCAN relaxation and single point, in our DFT code (162 atoms): 12 s on one H200.", "rough r²SCAN relaxations of a search, in our DFT code (162 atoms): 8 s on one H200.", "single points in HSE06, DD-PBE0, HISS, with the search for lower states, in our DFT code (162 atoms): 41 s on one H200.", "HSE06 relaxation and single point, in our DFT code (162 atoms): 25 s on one H200.", "single points in r²SCAN, HSE06, DD-PBE0, HISS, with the search for lower states, in our DFT code (162 atoms): 126 s on one H200.", "single points in HSE06, with the search for lower states, in our DFT code (162 atoms): 39 s on one H200."]}